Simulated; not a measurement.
{"formula": "Ti6IrN4", "space_group": "Cmcm", "property": "Bader charges", "method": {"name": "r²SCAN, with Bader's analysis of the density", "program": "our DFT code", "known_error": "In our tests on over 100 crystals, our DFT code's and VASP's mean charges of an element differed by 0.01 e in the median, and by about 0.3 e at most, in perchlorates, where our DFT code's match a calculation with all the electrons."}, "notes": ["Sites are numbered by element in the order of the structure's list, and are given only where an element's atoms differ by 0.05 e or more.", "A Bader charge is not an oxidation state: in a salt it's usually smaller, and in an alloy it also counts how the atoms share the space.", "Our own script averages the atoms' charges, and gives any maximum of the density on a bond between two like atoms of a non-metal or metalloid to those atoms.", "Electrons between the atoms, as in an electride, count as an atom's unless the density has a maximum there.", "The values leave out spin–orbit coupling."], "values": {"mean_charges_e": {"Ti": 1.61, "Ir": -2.27, "N": -1.85}, "charges_of_unlike_sites_e": {"Ti1": 1.74, "Ti2": 1.22, "Ti3": 1.76, "Ti4": 1.58}, "mean_basin_volumes_Å3": {"Ti": 8.9, "Ir": 24.9, "N": 11.6}}, "structure": {"cell": {"a": 3.01, "b": 10.301, "c": 16.036}, "sites": [["Ti", "4a", 0, 0, 0], ["Ti", "4c", 0, 0.1411, 0.25], ["Ti", "8f", 0, 0.2778, 0.5787], ["Ti", "8f", 0, 0.4613, 0.1481], ["Ir", "4c", 0, 0.834, 0.25], ["N", "8f", 0, 0.093, 0.1195], ["N", "8f", 0, 0.3623, 0.039]], "relaxed_in": "r²SCAN", "starting_structure": "a calculated one from the Alexandria database"}, "ground_state": {"method": "r²SCAN", "program": "our DFT code", "energy_above_hull_meV_per_atom": 29, "magnetic_order": "none"}, "run_times": {"this_property": ["Our DFT code, r²SCAN single point with Bader charges (22 atoms, 384 k-points): 22 s on 16 vCPUs (AMD EPYC)."]}}